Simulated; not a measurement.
{"formula": "LaMnGe3", "space_group": "Cmmm", "property": "orbital make-up of the electronic states", "method": {"name": "r²SCAN, with Löwdin's projections of the states", "program": "our DFT code", "known_error": "In our tests on 61 crystals, our DFT code and VASP agreed within 0.05 eV on a centre and 1 point on a share nine times in ten, but another choice of orbitals often changes a share by 10 to 60% of itself, and typically moves a centre by 0.1 eV, or by 0.3 for an early metal's d and 0.7 for a metal's p."}, "notes": ["Our DFT code projects the states on free atoms' orbitals, made orthogonal by Löwdin's method, and our own script averages over energy, so counts and shares are approximate.", "A shell's centre is the mean energy of the middle 80% of its filled states, over all its element's atoms, and its marks are the means around their 10% and 90% points. Its count includes its share of the bonds, so a formally empty shell has one too.", "Energies are from the Fermi level, and states are counted down to −12 eV, or −17 for La 5d, Ge 4s and Ge 4p. A shell may have gaps between its marks, so its centre is a mean and needn't be a level. Weight in a distant band can pull a mark far out, and the centre too.", "Densities of states are of both spins, and are converged to about 5%, except beside narrow peaks and in dips. Those at the Fermi level are averaged over about 0.1 eV, so beside a steep edge they take in its tail.", "The rest of the states lies in shells that aren't named, such as most elements' outer s, or in no orbital, as between the atoms. Most metals' empty p shells aren't projected on, so their neighbours' counts and shares take in part of that weight.", "The d shell of La is wide enough to take in part of the neighbours' states, so its weight in the filled states and at the Fermi level can be too high.", "The f shell of La is empty in the free atom, so its count is mixed in from other states, and its weight in the filled states and at the Fermi level depends much on the projection.", "The remaining notes are on the crystal's structure and ground state.", "r²SCAN can give a metal moments that are too large, or that the real one lacks, and can choose the wrong order."], "caution": "The crystal's structure or ground state is in some doubt; see the notes after the results.", "structure": {"cell": {"a": 4.368, "b": 21.893, "c": 4.417}, "sites": [["La", "4i", 0, 0.1677, 0], ["Mn", "4j", 0, 0.3952, 0.5], ["Ge", "4i", 0, 0.4437, 0], ["Ge", "4j", 0, 0.0563, 0.5], ["Ge", "4j", 0, 0.2812, 0.5]], "relaxed_in": "r²SCAN", "starting_structure": "a calculated one from the Alexandria database"}, "values": {"filled_shells": {"La 5d": {"electrons_per_atom": 2.2, "centre_eV": -2.71, "lower_mark_eV": -8.3, "upper_mark_eV": -0.5}, "La 4f": {"electrons_per_atom": 0.2, "centre_eV": -1.76, "lower_mark_eV": -5.3, "upper_mark_eV": -0.2}, "Mn 3d": {"electrons_per_atom": 5.7, "centre_eV": -2.86, "lower_mark_eV": -4.4, "upper_mark_eV": -1.0}, "Ge 4s": {"electrons_per_atom": 1.4, "centre_eV": -8.78, "lower_mark_eV": -10.9, "upper_mark_eV": -4.8}, "Ge 4p": {"electrons_per_atom": 2.8, "centre_eV": -3.02, "lower_mark_eV": -7.0, "upper_mark_eV": -1.0}}, "states_at_the_fermi_level_per_eV_per_atom": 0.41, "mean_states_per_eV_per_atom_in_ranges_from_the_fermi_level": {"−1.5 to 0 eV": 0.46, "−0.3 to 0 eV": 0.32, "0 to 0.3 eV": 0.48, "0 to 1.5 eV": 0.65}, "shares_at_the_fermi_level_percent": {"Ge 4p": 29, "Mn 3d": 29, "La 5d": 24, "Ge 4s": 7, "La 4f": 6, "the rest": 6}, "states_at_the_fermi_level_per_eV_per_atom_of_its_element": {"La 5d": 0.49, "La 4f": 0.11, "Mn 3d": 0.58, "Ge 4s": 0.045, "Ge 4p": 0.2}}, "ground_state": {"method": "r²SCAN", "program": "our DFT code", "energy_above_hull_meV_per_atom": 102, "magnetic_order": "antiferromagnetic"}, "notes_on_the_results": {"notes": ["Within 1.5 eV of the Fermi level the density of states, per eV and atom and averaged over about 0.1 eV, is highest (1.04) at +0.80 eV. Within 1.5 eV of the Fermi level it is lowest (0.26) at −0.25 eV.", "The remaining notes are on the crystal's structure and ground state.", "Another structure of this formula, one built by analogy with a form of LaCrGe₃, in space group P6_3/mmc, lies 52 meV per atom below the crystal."]}, "run_times": {"this_property": ["Our DFT code, r²SCAN single point with density of states (10 atoms, 8×8×8 k-mesh, 15×15×15 k-mesh for the density of states, spin-polarised): 4.8 min on 16 vCPUs (Intel Xeon)."]}}